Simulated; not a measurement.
{"series": "Defects on O's site in monoclinic ZrO2, at a charge of +2, as scatterers of heat", "what_changes": "the guest", "about": "These values are gathered from the members' own records, and the series may have further members that aren't given here. A pair of members is compared in the methods that have both. The methods disagree on it if two put it in opposite orders, each by more than any stated margin, and it's otherwise too close to tell if one is within that margin. Signs are counted likewise. A percentage is null where the mean size is within the margin. Agreement between methods doesn't show that they're right.", "quantities": [{"quantity": "the thermal resistivity that 1e20 defects per cm³ add at 300 K, in m K/kW", "methods_and_checks": ["Each value is from VASP's force constants in that method, our T-matrix for one defect, and phono3py's Boltzmann equation, with our own sum over the three lowest branches. HSE06 and PBEsol take part of their force constants from r²SCAN, so the three aren't independent. Scattering by free carriers is left out, and for dopants that give them the measured added resistivity is typically four times r²SCAN's. For other impurities r²SCAN's is typically off by a factor of 1.6, either way. Both missed our pass mark of 1.5. Defects nearly always lower the conductivity, so the tally of signs says little here."], "members": [{"member": "a vacancy, at 4e (0.0506, 0.7425, 0.5215)", "r²SCAN": 17.7, "HSE06": 19.1, "PBEsol": 17.8}, {"member": "a vacancy, at 4e (0.4302, 0.1654, 0.6567)", "r²SCAN": 17.0, "HSE06": 16.8, "PBEsol": 16.2}], "agreement": {"all methods": {"on_each_member's_sign": {"agree": 2, "disagree": 0}, "on_each_pair's_order": {"agree": 1, "disagree": 0}}, "HSE06 against r²SCAN": {"on_each_member's_sign": {"agree": 2, "disagree": 0}, "on_each_pair's_order": {"agree": 1, "disagree": 0}, "mean_difference": 0.6, "mean_absolute_difference_as_percent_of_the_mean_size": 4.6, "mean_absolute_difference_in_changes_between_members_as_percent_of_their_mean_size": 228.6}, "PBEsol against r²SCAN": {"on_each_member's_sign": {"agree": 2, "disagree": 0}, "on_each_pair's_order": {"agree": 1, "disagree": 0}, "mean_difference": -0.35, "mean_absolute_difference_as_percent_of_the_mean_size": 2.6, "mean_absolute_difference_in_changes_between_members_as_percent_of_their_mean_size": 128.6}}}, {"quantity": "the fall in the conductivity, as a mean over directions, at 300 K with 1e20 defects per cm³, in per cent", "methods_and_checks": ["Each value is from VASP's force constants in that method, our T-matrix for one defect, and phono3py's Boltzmann equation, with our own sum over the three lowest branches. HSE06 and PBEsol take part of their force constants from r²SCAN, so the three aren't independent. Scattering by free carriers is left out, and for dopants that give them the measured added resistivity is typically four times r²SCAN's. For other impurities r²SCAN's is typically off by a factor of 1.6, either way. Both missed our pass mark of 1.5. Defects nearly always lower the conductivity, so the tally of signs says little here."], "members": [{"member": "a vacancy, at 4e (0.0506, 0.7425, 0.5215)", "r²SCAN": 16.1, "HSE06": 17.0, "PBEsol": 16.2}, {"member": "a vacancy, at 4e (0.4302, 0.1654, 0.6567)", "r²SCAN": 15.6, "HSE06": 15.2, "PBEsol": 15.0}], "agreement": {"margin": 1.0, "all methods": {"on_each_member's_sign": {"agree": 2, "disagree": 0}, "on_each_pair's_order": {"agree": 0, "disagree": 0, "too_close_to_tell": 1}}, "HSE06 against r²SCAN": {"on_each_member's_sign": {"agree": 2, "disagree": 0}, "on_each_pair's_order": {"agree": 0, "disagree": 0, "too_close_to_tell": 1}, "mean_difference": 0.25, "mean_absolute_difference_as_percent_of_the_mean_size": 4.1, "mean_absolute_difference_in_changes_between_members_as_percent_of_their_mean_size": null}, "PBEsol against r²SCAN": {"on_each_member's_sign": {"agree": 2, "disagree": 0}, "on_each_pair's_order": {"agree": 0, "disagree": 0, "too_close_to_tell": 1}, "mean_difference": -0.25, "mean_absolute_difference_as_percent_of_the_mean_size": 2.2, "mean_absolute_difference_in_changes_between_members_as_percent_of_their_mean_size": null}}}]}